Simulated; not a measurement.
{"step": "MoOF4* → MoOF3* + F*", "face": "Mo(111)", "about": "Part of a network of reactions for the thermal atomic layer deposition of Mo on itself. The slab was cut from the crystal at rev-vdW-DF2's lattice (a = 3.149 Å), and is 9.7 Å thick, with its lowest 50% of atoms held. In rev-vdW-DF2 its surface energy is 8% above that of the lowest face that was tried, (110). In rev-vdW-DF2's tests of this slab with Cl, CO and an adatom, a finer k-mesh than the energies' moved an energy of adsorption by up to 0.03 eV (1.5%), a wider cell (where the site was the same) by 0.010 eV (0.6%), and more held layers by 0.06 eV (3.7%), where the percentages are of those energies' mean size.", "method": "Plane-wave PAW DFT in our DFT code. rev-vdW-DF2 made the structures and vibrations, from starts that learned potentials proposed, and r²SCAN+rVV10, optB88-vdW and RPBE are single points on those structures. optB88-vdW is close kin to rev-vdW-DF2, so their agreement shows little, and RPBE has no dispersion, so it binds large fragments too weakly. A star marks what is adsorbed. Each fragment is alone in its cell on a clean face, where a film that grows is crowded and rough. Energies are electronic, with no zero-point energy unless they say so. The slab is Mo84, with its lowest 42 atoms held, in a cell of 1.20 nm² by 25 Å, with a dipole correction. Its k-mesh is 2×2 shifted for structures and 3×3 shifted for energies, which are extrapolated from a Gaussian smearing of 0.2 eV. Each energy had a search for lower electronic states. rev-vdW-DF2's also tested for a magnet, and the other methods have spin only where it found one. Wavenumbers are with the slab held still, so by the reduced mass the stretch of a bond to one of its atoms is too low, by up to about half where that atom is much the lighter. Reactants and products are each at their lowest found, and apart, from runs that aren't among those timed here. For a metal complex that any cycle doses, a whole silane, H2, O2, O3 and N2O, that is only among the forms in which it lands from the gas. Free molecules and solids were relaxed in rev-vdW-DF2 too, in cells and meshes of their own, and each method has one cutoff for them and the slab. Atoms count as bonded within 1.22 times the sum of their covalent radii plus 0.1 Å, and hollows of different stacking aren't told apart.", "search": "The learned potential PET-MAD began 18 scans and 40 guesses with the bonds half made, and refined the lowest, which it also tried at 24 other places. Another learned potential climbed from 32 copies of the lowest tops. DFT tried 3 of the lowest paths, and a lower one may exist. Moves between sites and conformers are taken to be faster than the step. One calculator jumped between all these structures, which is the likely cause of any warning on its trajectory's energy.", "known_errors": ["Against 15 barriers of small molecules on Ru, Rh, Ir and NiAl, derived from measurements (three are those of functionals that match molecular beams, one of them RPBE), the mean absolute error was 0.41 eV (46% of the mean size) in rev-vdW-DF2, 0.50 (55%) in r²SCAN+rVV10, 0.35 (39%) in optB88-vdW and 0.16 (18%) in RPBE. On average rev-vdW-DF2 put the 7 from the gas 0.56 eV (77%) too low, the 5 splittings on the surface 0.29 eV (31%) too low and the 3 recombinations 0.28 eV (22%) too high. In rev-vdW-DF2, 29 differences between them of over 0.2 eV (0.87 on average) were 58% off, and 86% had the right sign. So rev-vdW-DF2 missed our pass mark (0.2 eV and 25%, with differences under 50% off and 85% right in sign). RPBE met it. Trends between faces are barely tested. No measured case had a halogen, a precursor or a large ligand, or was on Mo or a silicide.", "In all 26 whole reactions that were checked against tabulated enthalpies (of metal halides, carbonyls and RuO₄), all four methods put the way from the gaseous precursor to the film too far uphill, by a mean 1.6 to 1.9 eV a molecule (47% to 57% of the mean size). Their spread doesn't show this error, and how it's shared among the steps is unknown.", "A random 162 steps were searched again on PET-MAD alone, about three times as hard and from another seed. In rev-vdW-DF2 its top was over 0.1 eV lower (about 14% of a typical barrier) in 24, and that much higher in 11. Only 10 of the lower ones were converged saddles that lead to the products, and those were at most 0.5 eV lower.", "As a test of the program alone, VASP made r²SCAN+rVV10 single points on the same structures for 1099 steps of smaller fragments without spin. Its barriers differed from our DFT code's by a mean 0.004 eV (0.6% of their mean size), and by at most 0.03."], "outcome": "The top is a saddle that was converged on DFT's forces, with a negative curvature along its mode. DFT relaxations from its two sides gave the structures before and after it. Those could stop at 0.05 eV/Å, so either may be a shelf and no true minimum.", "top_above_the_reactants_eV": {"rev-vdW-DF2": 0.07, "r²SCAN+rVV10": 0.04, "optB88-vdW": 0.07, "RPBE": 0.11, "range": "0.07 eV, of values near zero (0.03 eV without RPBE)"}, "top_above_the_free_molecule_eV": {"rev-vdW-DF2": -4.6, "r²SCAN+rVV10": -5.37, "optB88-vdW": -4.64, "RPBE": -3.07, "range": "2.30 eV, 52% of their mean size (0.77 eV without RPBE)", "signs": "agree"}, "reaction_energy_eV": {"rev-vdW-DF2": -1.12, "r²SCAN+rVV10": -1.11, "optB88-vdW": -1.12, "RPBE": -1.23, "range": "0.12 eV, 10% of their mean size (0.01 eV without RPBE)", "signs": "agree"}, "rates": {"about": "By transition-state theory, at kT/h over the highest in free energy of the top and the two sides, with no tunnelling, diffusion or count of equivalent paths. Where two fragments meet, a constant is per site, and is to be multiplied by both coverages. The adsorbate's atoms vibrate harmonically on a rigid slab, with imaginary modes and those under 50 cm⁻¹ raised to that, which understates the entropy of what is loosely bound.", "°C": [200, 300, 400], "forward": {"rev-vdW-DF2_zero_point_change_to_the_top_eV": -0.02, "rev-vdW-DF2_prefactor_over_the_top_at_300_°C_per_s": "5.8e+12", "log10_rate_constant_per_s": {"rev-vdW-DF2": [12.2, 12.3, 12.4], "r²SCAN+rVV10": [12.6, 12.6, 12.7], "optB88-vdW": [12.2, 12.4, 12.4], "RPBE": [11.8, 12.0, 12.2], "range": [0.8, 0.6, 0.5], "range_without_RPBE": [0.4, 0.3, 0.3]}}, "backward": {"rev-vdW-DF2_zero_point_change_to_the_top_eV": 0.01, "rev-vdW-DF2_prefactor_over_the_top_at_300_°C_per_s": "1.1e+12", "log10_rate_constant_per_s": {"rev-vdW-DF2": [-0.7, 1.5, 3.1], "r²SCAN+rVV10": [-0.2, 1.9, 3.4], "optB88-vdW": [-0.7, 1.5, 3.1], "RPBE": [-2.3, 0.2, 2.0], "range": [2.1, 1.7, 1.4], "range_without_RPBE": [0.5, 0.4, 0.3]}}, "from_the_gas": {"about": "Of an ideal gas that is trapped at every collision, and then either leaves or takes this step, on 15 sites a nm².", "collisions_per_site_and_s_at_10_Pa": [5900.0, 5400.0, 4900.0], "log10_chance_per_collision": {"rev-vdW-DF2": [0.0, 0.0, 0.0], "r²SCAN+rVV10": [0.0, 0.0, 0.0], "optB88-vdW": [0.0, 0.0, 0.0], "RPBE": [0.0, 0.0, 0.0], "range": [0.0, 0.0, 0.0], "range_without_RPBE": [0.0, 0.0, 0.0]}}}, "in_rev-vdW-DF2": {"apart": {"MoOF4*": "Mo to 7 Mo; F to 1 Mo (×2); F to 2 Mo; O to 2 Mo", "MoOF3*": "Mo to 7 Mo; F to 2 Mo; F to 1 Mo (×2); O to 2 Mo", "F*": "F to 1 Mo"}, "along_the_path": {"before": {"eV_against_the_top_on_the_structures_mesh": -0.03, "parting_Mo1–F4_Å": 2.26, "bonded": "Mo to 7 Mo; F to 1 Mo; F to 2 Mo (×2); O to 2 Mo"}, "top": {"eV_against_the_top_on_the_structures_mesh": 0.0, "parting_Mo1–F4_Å": 2.53, "bonded": "Mo to 7 Mo; F to 1 Mo; F to 2 Mo (×2); O to 2 Mo"}, "after": {"eV_against_the_top_on_the_structures_mesh": -0.74, "parting_Mo1–F4_Å": 3.75, "bonded": "Mo to 7 Mo; F to 1 Mo; F to 2 Mo (×2); O to 2 Mo"}}, "at_the_top": {"bonds_to_the_slab_Å": {"Mo1–Mo(s)": [2.73, 2.74, 2.78, 2.99, 3.07, 3.22, 3.36], "F2–Mo(s)": [2.03], "F3–Mo(s)": [2.17, 2.36], "F4–Mo(s)": [2.15, 2.2], "O6–Mo(s)": [2.03, 2.08]}, "own_bonds_Å": {"Mo1–F2": 2.12, "Mo1–F3": 2.22, "Mo1–F4": 2.53, "Mo1–F5": 1.9, "Mo1–O6": 1.98}, "bader_charge_e": -2.23, "bader_charges_e": {"Mo1": 1.47, "F2": -0.65, "F3": -0.72, "F4": -0.71, "F5": -0.59, "O6": -1.03}, "work_function_eV": {"clean": 4.27, "with_it": 5.15}, "d_band_centre_of_the_bonded_atoms_when_clean_eV": -0.17, "largest_move_of_a_slab_atom_Å": 0.21, "wavenumbers_cm-1": "126i 75 95 113 157 166 192 196 241 258 298 363 367 391 446 454 529 583", "structure_Å": "Mo1 0.00 0.00 1.21; F2 1.91 -0.28 2.08; F3 -0.31 -2.18 1.49; F4 -2.48 -0.46 1.36; F5 -0.58 0.04 3.03; O6 0.58 1.90 1.23; Mo(s) -0.19 -0.14 -1.51; Mo(s) 1.51 1.80 -0.63; Mo(s) -2.77 0.38 -0.65; Mo(s) 0.64 -2.56 -0.63; Mo(s) -1.05 2.32 0.10; Mo(s) 2.45 -0.64 0.15; Mo(s) -1.94 -2.08 0.05"}}, "doubts": ["Some of these results are doubtful; see the notes after them."], "notes_on_the_results": {"doubts": ["On PET-MAD the molecule broke as it landed in 25 of 112 tries, so it probably also has a faster way to split than this one."]}, "run_times": ["a search for a fragment's poses with the learned potential PET-MAD (90 atoms): 1,606 s on 16 vCPUs (Intel Xeon).", "a search for a step's saddles with the learned potential PET-MAD (90 atoms): 960 s on 16 vCPUs (Intel Xeon).", "rev-vdW-DF2 search for a saddle and its ends in our DFT code, with the learned potential PET-MAD choosing the steps, 2 runs (90 atoms): 450 to 1,061 s each on 16 vCPUs (AMD EPYC, Intel Xeon).", "rev-vdW-DF2 relaxation of a slab in our DFT code (84 atoms): 71 s on 16 vCPUs (Intel Xeon).", "rev-vdW-DF2 single point on a slab in our DFT code, with a search for lower electronic states, 3 runs (84 to 90 atoms): 55 to 929 s each on 16 vCPUs (AMD EPYC, Intel Xeon).", "r²SCAN+rVV10 single point on a slab in our DFT code, with a search for lower electronic states, 2 runs (84 to 90 atoms): 183 to 295 s each on 16 vCPUs (AMD EPYC).", "optB88-vdW single point on a slab in our DFT code, with a search for lower electronic states, 2 runs (84 to 90 atoms): 81 to 187 s each on 16 vCPUs (Intel Xeon).", "RPBE single point on a slab in our DFT code, with a search for lower electronic states, 2 runs (84 to 90 atoms): 168 to 326 s each on 16 vCPUs (Intel Xeon).", "searches for saddles and their ends with a learned potential, and not DFT (90 atoms): 23 s on one shared H100.", "rev-vdW-DF2 force constants of an adsorbate by finite differences in our DFT code (90 atoms): 763 s on 16 vCPUs (AMD EPYC)."]}